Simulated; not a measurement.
{"formula": "Pt3Ga2S2", "space_group": "R-3m", "property": "relaxed structure and formation energy", "method": {"name": "r²SCAN", "program": "our DFT code", "known_error": "On compounds other than oxides and halides in our tests, it missed measured formation enthalpies by 0.06 eV per atom and volumes by 1.6% on average. Its competing phases and elements may have used any of our builds. Put on one zero, their energies agreed within 0.13 meV per atom in nine of ten, but about one magnetic run in fifty ended in another state."}, "notes": ["The values with spin–orbit coupling rest on a further run, with no atom moved. All the others leave it out. In our tests on six compounds, our DFT code and VASP differed by 0.01 eV per atom on average in the coupling's effect on the formation energy.", "The hull is built from a list of measured and predicted phases of these elements, in the same method. Most of those were relaxed by a learned potential and then loosely by DFT, which in a few left the potential's cell as it was.", "In our tests the cohesive energies of 22 transition metals missed by 0.4 eV per atom on average, and a compound carries its elements' errors in proportion.", "The states at the Fermi level are averaged over about 0.1 eV.", "A label such as Ga1 counts that element's sites, in the structure's order.", "The formation energy is relative to fcc Pt, α-Ga and orthorhombic S₈.", "Our list of phases has no other structure of this formula, so none was compared."], "values": {"formation_energy_eV_per_atom": -0.374, "energy_above_hull_meV_per_atom": 284, "cohesive_energy_eV_per_atom": 4.46, "band_gap_eV": 0.0, "states_at_fermi_level_per_eV_per_atom": 0.32, "unenhanced_sommerfeld_coefficient_mJ_per_K2_per_mol_of_atoms": 0.76, "density_g_per_cm3": 10.81, "volume_Å3_per_atom": 17.3, "magnetic_order": "none", "formation_energy_with_spin_orbit_eV_per_atom": -0.355, "band_gap_with_spin_orbit_eV": 0.0, "states_at_fermi_level_with_spin_orbit_per_eV_per_atom": 0.26, "dimensions_of_bonding": 3, "is_polar": false, "nearest_neighbours_Å": {"Pt–S": 2.32, "Ga–S": 2.62, "Pt–Ga": 2.69}, "neighbours": {"Pt": "2 S at 2.32 Å (180° apart), 4 Ga (2 at 2.69 and 2 at 2.87 Å) and 4 Pt at 2.87 Å", "Ga1": "6 Pt at 2.69 Å", "Ga2": "2 S at 2.62 Å and 6 Pt at 2.87 Å", "S": "3 Pt at 2.32 Å and 1 Ga at 2.62 Å"}, "shortest_distances_of_other_pairs_Å": {"Ga–Ga": 3.94}, "lowest_mixture_of_other_formulas": [{"formula": "PtGa", "space_group": "P6_3/mmc", "share_of_atoms": 0.457, "formation_energy_eV_per_atom": -0.708, "structure_is_from": "Alexandria"}, {"formula": "PtS", "space_group": "P4_2/mmc", "share_of_atoms": 0.4, "formation_energy_eV_per_atom": -0.546, "structure_is_from": "the Materials Project"}, {"formula": "Ga2S3", "space_group": "Cc", "share_of_atoms": 0.143, "formation_energy_eV_per_atom": -0.813, "structure_is_from": "the Materials Project"}], "energy_above_that_mixture_meV_per_atom": 284}, "structure": {"cell": {"a": 5.74, "c": 12.737}, "sites": [["Pt", "9d", 0.5, 0, 0.5], ["Ga", "3a", 0, 0, 0], ["Ga", "3b", 0, 0, 0.5], ["S", "6c", 0, 0, 0.2941]], "relaxed_in": "r²SCAN", "before_relaxation": {"source": "a guess, made by putting other elements into a known structure and scaling its cell", "space_group": "R-3m", "cell": {"a": 5.53, "c": 13.916}, "sites": [["Pt", "9d", 0.5, 0, 0.5], ["Ga", "3a", 0, 0, 0], ["Ga", "3b", 0, 0, 0.5], ["S", "6c", 0, 0, 0.272]]}}, "notes_on_the_results": {"notes": ["DFT reaches this structure both by itself and after a learned potential has taken the relaxation's first steps. No distortion of lower symmetry was looked for, except any that an order of spins or orbitals brings, so the crystal may be unstable against one.", "No lower state came from starting with parallel spins."]}, "run_times": {"relaxation_and_ground_state": ["The learned potential PET-MAD, first guess at the structure, which DFT may not use (7 atoms): 12 s on 4 vCPUs (AMD EPYC).", "Our DFT code, r²SCAN single point, 6 runs (7 atoms): from 6 s (80 k-points, spin-polarised) to 14 s (9×9×9 k-mesh) on 4 vCPUs (AMD EPYC), summing to 57 s.", "Our DFT code, r²SCAN relaxation, 3 runs (7 atoms): from 8 s (5×5×5 k-mesh, 2 steps) to 16 s (7×7×7 k-mesh, 5 steps) on 4 vCPUs (AMD EPYC), summing to 35 s.", "Our DFT code, r²SCAN relaxation (7 atoms, 9×9×9 k-mesh, 5 steps): 9 s on 16 vCPUs (AMD EPYC).", "Our DFT code, r²SCAN single point with band energies (7 atoms, 432 k-points, bands at 189 k-points): 17 s on 4 vCPUs (AMD EPYC).", "Our DFT code, r²SCAN single point with density of states (7 atoms, 175 k-points, 1,400-point k-mesh for the density of states): 14 s on 4 vCPUs (AMD EPYC).", "Our DFT code, r²SCAN+SOC single point with density of states (7 atoms, 175 k-points, 1,400-point k-mesh for the density of states): 15 s on 16 vCPUs (AMD EPYC).", "Together these used 15 vCPU-minutes."]}}